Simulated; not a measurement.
{"formula": "RbLiP2O6", "space_group": "Fdd2", "property": "relaxed structure and formation energy", "method": {"name": "r²SCAN", "program": "dft", "known_error": "On oxides and halides in our tests, it missed measured formation enthalpies by 0.07 eV per atom and volumes by 1% on average. Its competing phases and elements may have used any of our builds. Put on one zero, their energies agreed within 0.13 meV per atom in nine of ten, but about one magnetic run in fifty ended in another state."}, "notes": ["A learned potential took the relaxation's first steps, and DFT finished it. No distortion of lower symmetry was looked for, except any that an order of spins or orbitals brings, so the crystal may be unstable against one.", "The hull is built from a list of measured and predicted phases of these elements, in the same method. Most of those were relaxed by a learned potential and then loosely by DFT, which in a few left the potential's cell as it was.", "A label such as Rb1 counts that element's sites, in the structure's order.", "The formation energy is relative to bcc Rb, bcc Li, black P (measured enthalpies usually start from red P or else from white P, which lies higher) and O₂ molecules.", "Our list of phases has no other structure of this formula, so none was compared.", "The gap in r²SCAN is typically 20 to 30% too narrow, by our tests."], "values": {"formation_energy_eV_per_atom": -2.456, "energy_above_hull_meV_per_atom": 0, "cohesive_energy_eV_per_atom": 5.07, "band_gap_eV": 6.07, "gap_is_direct": true, "least_direct_gap_eV": 6.07, "density_g_per_cm3": 2.89, "volume_Å3_per_atom": 14.41, "magnetic_order": "none", "dimensions_of_bonding": 3, "is_polar": true, "nearest_neighbours_Å": {"P–O": 1.48, "Li–O": 1.88, "Rb–O": 2.82}, "neighbours": {"Rb1": "11 O at 2.82 to 3.77 Å and 2 Li at 3.65 and 3.73 Å [2 more O at 3.96 to 4.05 Å]", "Rb2": "12 O at 2.95 to 3.66 Å [2 more O at 3.84 to 3.85 Å]", "Li1 and Li2": "4 O at 1.88 to 1.99 Å [LiO₄ tetrahedron, angles 100 to 123°]", "P1, P2, P3 and P4": "4 O at 1.48 to 1.62 Å", "O1, O8 and O10": "2 P at 1.61 to 1.62 Å (130 to 137° apart) and 1 Rb at 2.97 to 3.20 Å", "O2": "1 P at 1.48 Å, 1 Li at 1.89 Å and 3 Rb (1 at 3.31, 1 at 3.57 and 1 at 3.66 Å)", "O3": "2 P at 1.61 Å (135° apart) and 2 Rb at 3.22 and 3.58 Å", "O4, O5 and O12": "1 P at 1.48 to 1.49 Å, 1 Li at 1.88 to 1.99 Å and 2 Rb at 2.92 to 3.29 Å", "O6": "1 P at 1.48 Å, 1 Li at 1.90 Å and 1 Rb at 3.33 Å", "O7, O9 and O11": "1 P at 1.48 to 1.49 Å, 1 Li at 1.90 to 1.97 Å and 2 Rb (1 at 2.82 to 3.09 and 1 at 3.45 to 3.64 Å)"}, "shortest_distances_of_other_pairs_Å": {"Li–Li": 3.58, "Rb–P": 3.72}, "lowest_mixture_of_other_formulas": [{"formula": "RbPO3", "space_group": "P2_1/c", "share_of_atoms": 0.5, "formation_energy_eV_per_atom": -2.446, "structure_is_from": "the Materials Project"}, {"formula": "LiPO3", "space_group": "P2/c", "share_of_atoms": 0.5, "formation_energy_eV_per_atom": -2.458}], "energy_above_that_mixture_meV_per_atom": -4}, "measured": ["Measured at an unlisted temperature: a = 18.517 Å, b = 19.037 Å and c = 13.011 Å (Baiheti et al., Journal of Solid State Chemistry, 2018; COD 1560792). The relaxed volume is 0.5% larger. In the measured cell, the relaxed fractional coordinates put every atom within 0.12 Å of its measured place.", "Measured: volume 14.33 Å³/atom (296 K, diffraction)."], "structure": {"cell": {"a": 18.474, "b": 19.194, "c": 13.001}, "sites": [["Rb", "16b", 0.0034, 0.1294, 0], ["Rb", "16b", 0.12, 0.2735, 0.7664], ["Li", "16b", 0.0226, 0.0908, 0.2735], ["Li", "16b", 0.1022, 0.0116, 0.7971], ["P", "16b", 0.0143, 0.3431, 0.9883], ["P", "16b", 0.0202, 0.3868, 0.2079], ["P", "16b", 0.0808, 0.2479, 0.2477], ["P", "16b", 0.1199, 0.4732, 0.7147], ["O", "16b", 0.0164, 0.304, 0.2285], ["O", "16b", 0.025, 0.3893, 0.8983], ["O", "16b", 0.0348, 0.391, 0.0857], ["O", "16b", 0.0487, 0.1792, 0.2235], ["O", "16b", 0.0512, 0.2743, 0.9937], ["O", "16b", 0.0532, 0.0855, 0.7292], ["O", "16b", 0.057, 0.4319, 0.6778], ["O", "16b", 0.0714, 0.1682, 0.5085], ["O", "16b", 0.0844, 0.4174, 0.2594], ["O", "16b", 0.0875, 0.259, 0.3704], ["O", "16b", 0.1013, 0.0201, 0.9461], ["O", "16b", 0.1086, 0.0296, 0.2916]], "relaxed_in": "r²SCAN", "before_relaxation": {"source": "a measured one from the Crystallography Open Database", "space_group": "Fdd2", "cell": {"a": 18.517, "b": 19.037, "c": 13.011}, "sites": [["Rb", "16b", 0.0025, 0.1285, 0], ["Rb", "16b", 0.122, 0.2683, 0.7633], ["Li", "16b", 0.0211, 0.091, 0.2755], ["Li", "16b", 0.1028, 0.012, 0.7967], ["P", "16b", 0.0125, 0.3447, 0.9897], ["P", "16b", 0.0208, 0.3864, 0.2092], ["P", "16b", 0.0818, 0.2473, 0.2492], ["P", "16b", 0.1196, 0.4729, 0.7146], ["O", "16b", 0.0185, 0.3038, 0.2308], ["O", "16b", 0.0226, 0.3933, 0.9037], ["O", "16b", 0.0311, 0.3911, 0.0877], ["O", "16b", 0.0483, 0.179, 0.2263], ["O", "16b", 0.0508, 0.2776, 0.9932], ["O", "16b", 0.0521, 0.0877, 0.7353], ["O", "16b", 0.0578, 0.4312, 0.6791], ["O", "16b", 0.0717, 0.1686, 0.5094], ["O", "16b", 0.0851, 0.4185, 0.2558], ["O", "16b", 0.0893, 0.2594, 0.3705], ["O", "16b", 0.1011, 0.0184, 0.9477], ["O", "16b", 0.1086, 0.0289, 0.2918]]}}, "notes_on_the_results": {"notes": ["Through its 4 O, each Li shares corners with 4 P. Through its 4 O, each P shares corners with 2 Li and 2 P (P–O–P 130 to 137°). That count leaves out Rb.", "The relaxed crystal is itself among the listed phases, and the Materials Project or the COD lists a sample in its space group.", "No moments survive from a start with parallel spins.", "The band gap is direct, at Γ."]}, "run_times": {"relaxation_and_ground_state": ["The learned potential PET-MAD, first guess at the structure, which DFT may not use (80 atoms): 19 s on 4 vCPUs (Intel Xeon).", "r²SCAN single point, 2 runs (80 atoms): 27 s (2×2×2 k-mesh, spin-polarised) and 31 s (32 k-points) on 16 vCPUs (AMD EPYC).", "r²SCAN relaxation (80 atoms, 2×2×2 k-mesh, 8 steps): 40 s on 16 vCPUs (AMD EPYC).", "r²SCAN single point with band energies, 2 runs (80 atoms, 2×2×2 k-mesh): 16 s (bands at 4 k-points) and 38 s (bands at 18 k-points) on 16 vCPUs (AMD EPYC).", "Together these used 42 vCPU-minutes."]}}